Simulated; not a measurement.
{"formula": "TiFe", "space_group": "Pm-3m", "property": "relaxed structure and formation energy", "method": {"name": "r²SCAN", "program": "dft", "known_error": "On alloys and other crystals with few anions or none in our tests, it missed measured formation enthalpies by 0.05 eV per atom and volumes by 1.5% on average."}, "notes": ["A learned potential took the relaxation's first steps, and DFT finished it. No distortion of lower symmetry was looked for, except any that an order of spins or orbitals brings, so the crystal may be unstable against one.", "The hull is built from a list of measured and predicted phases of these elements, in the same method. Most of those were relaxed by a learned potential and then loosely by DFT, which in a few left the potential's cell as it was.", "In our tests the cohesive energies of 22 transition metals missed by 0.4 eV per atom on average, and a compound carries its elements' errors in proportion.", "The states at the Fermi level are averaged over about 0.1 eV.", "The formation energy is relative to ω-Ti (lower in r²SCAN than its usual form) and ferromagnetic bcc Fe.", "r²SCAN puts the magnetic metals Cr, Fe and Co too low in energy beside many of their compounds, so one that has been made can seem unstable, most of all where that element is among its competing phases. In our tests, the formation energies of CoSb, Co₂P, Zr₂Co, HfCo₂, FeGe, FeSi and Cr₃Si lay about 0.1 to 0.2 eV per atom above measured ones, but those of Pt's alloys with Cr or Fe (CrPt₃, FePt, FePt₃ and Fe₃Pt) lay about as far below."], "values": {"formation_energy_eV_per_atom": -0.228, "energy_above_hull_meV_per_atom": 0, "cohesive_energy_eV_per_atom": 4.9, "band_gap_eV": 0.0, "states_at_fermi_level_per_eV_per_atom": 0.19, "unenhanced_sommerfeld_coefficient_mJ_per_K2_per_mol_of_atoms": 0.44, "density_g_per_cm3": 6.79, "volume_Å3_per_atom": 12.68, "magnetic_order": "none", "dimensions_of_bonding": 3, "is_polar": false, "nearest_neighbours_Å": {"Ti–Fe": 2.54}, "neighbours": {"Ti": "8 Fe at 2.54 Å and 6 Ti at 2.94 Å", "Fe": "8 Ti at 2.54 Å and 6 Fe at 2.94 Å"}, "lowest_mixture_of_other_formulas": [{"formula": "Ti3Fe2", "space_group": "P4/mmm", "share_of_atoms": 0.625, "formation_energy_eV_per_atom": -0.157, "structure_is_from": "Alexandria"}, {"formula": "TiFe2", "space_group": "Fd-3m", "share_of_atoms": 0.375, "formation_energy_eV_per_atom": -0.218, "structure_is_by_analogy": true}], "energy_above_that_mixture_meV_per_atom": -49}, "measured": ["Measured at an unlisted temperature: a = 2.976 Å (Ray et al., Metallurgical Transactions 3, 627, 1972; COD 1522778). The relaxed volume is 3.8% smaller.", "The measured enthalpy of formation is −0.233 eV per atom, at 298 K, by solution calorimetry, taken here to be of the form with space group Pm-3m (Gąsior and Dębski, Archives of Metallurgy and Materials, 2012).", "Measurements find no magnetic order (quoted by Köble, thesis, 2001).", "The measured isomer shift of its Fe atoms is −0.145 mm/s, against α-iron, by Mössbauer spectroscopy (quoted by Wright et al., arXiv:1604.08425, 2016).", "The measured elastic constants are C₁₁ = 310 GPa and C₄₄ = 74.9 GPa, by ultrasonic resonance and velocity, on a single crystal (quoted by Chanbi et al., Materials, 2019).", "The measured elastic constant C₁₂ is 86 GPa, by ultrasonic measurements, on a single crystal (quoted by Chanbi et al., Materials, 2019).", "A measured enthalpy of formation is usually for about 298 K, and from the elements in their standard states. It includes zero-point motion and the heat that the compound and its elements take up from 0 K, which a calculated formation energy leaves out.", "Measured: Sommerfeld coefficient 0.09 mJ/(K²·mol of atoms) (CsCl type, annealed).", "Measured: band gap 0 eV (CsCl type, a metal, no gap).", "Measured: density 6.5 g/cm³ (CsCl type).", "Measured: density 6.5 g/cm³ (298 K, as-cast).", "Measured: formation enthalpy -45 kJ/mol (at 298 K, by solution calorimetry).", "Measured: formation enthalpy -45 kJ/mol, or -0.233 eV per atom (at 298 K, by solution calorimetry).", "Measured: volume 13.18 Å³/atom (diffraction)."], "structure": {"cell": {"a": 2.938}, "sites": [["Ti", "1a", 0, 0, 0], ["Fe", "1b", 0.5, 0.5, 0.5]], "relaxed_in": "r²SCAN", "before_relaxation": {"source": "a measured one from the Crystallography Open Database", "space_group": "Pm-3m", "cell": {"a": 2.976}, "sites": [["Ti", "1a", 0, 0, 0], ["Fe", "1b", 0.5, 0.5, 0.5]]}}, "notes_on_the_results": {"notes": ["The TiFe₂ in the mixture lies 7 meV per atom below a measured form, which is in space group P6_3/mmc (COD 1539904).", "Another structure of this formula, one built by analogy with a form of TiNi, in space group Cmcm, lies 271 meV per atom above the crystal.", "The relaxed crystal is itself among the listed phases, one from the Materials Project, and the Materials Project or the COD lists a sample in its space group.", "No lower state came from starting with parallel or opposed spins.", "Its electrons could fill whole bands, but these overlap the next by at least 1.34 eV."]}, "run_times": {"relaxation_and_ground_state": ["r²SCAN single point, 13 runs: from 6 s (4 atoms, 10×10×10 k-mesh, spin-polarised, light settings) to 38 s (4 atoms, 1,024 k-points, spin-polarised, light settings) on 4 vCPUs (Intel Xeon), summing to 3.9 min.", "r²SCAN relaxation, 5 runs (2 atoms): from 5 s (3,456 k-points, 3 steps) to 91 s (3,456 k-points, spin-polarised, 7 steps) on 4 vCPUs (Intel Xeon), summing to 4.1 min.", "r²SCAN single point with band energies (2 atoms, 13×13×13 k-mesh, bands at 288 k-points): 3 s on 4 vCPUs (Intel Xeon).", "Together these used 32 vCPU-minutes."]}}